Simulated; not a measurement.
{"formula": "Tl2BaNbCl8", "space_group": "P2/m", "property": "electric field gradients and quadrupole couplings", "method": {"name": "r²SCAN+rVV10", "program": "dft", "known_error": "In our tests on 74 crystals, none a known magnet or with a U, 83 quadrupole couplings lay typically 10% from the measured ones, but small ones can be far off, and in four salts with nearly degenerate d orbitals Fe's Mössbauer splittings were mostly 1.6 to 3 times too large."}, "notes": ["The gradients are for atoms at rest. Vzz is the tensor's principal value of largest size. A coupling is the size of eQVzz/h, for the isotope's tabulated quadrupole moment Q (Stone, IAEA, INDC(NDS)-0833, 2021). A site's number counts its element's sites in the structure's order.", "Spin–orbit coupling is left out, which can move the gradients at and beside Tl. In our tests it moved some heavy elements' by next to nothing, and Bi's in Bi₂Se₃ by over half.", "We haven't compared a gradient at Tl with measurement, so the known error doesn't cover it.", "The gradients are those of the magnetic state, whose order, uneven filling of the orbitals or slight distortion can give a site a gradient or an asymmetry that the structure's symmetry forbids. Where it makes a site's atoms differ, the largest is given. An NQR line leaves out the hyperfine field of that order, which would split it.", "The remaining notes are on the crystal's structure and ground state.", "Without a U, the gap in r²SCAN+rVV10 of a compound with moments on an open d shell can be several times too narrow.", "r²SCAN+rVV10 can choose the wrong magnetic order, or give one to a crystal that really has none."], "caution": "Some of these results are doubtful; see the notes after them.", "structure": {"cell": {"a": 5.682, "b": 8.956, "c": 7.451, "beta": 106.22}, "sites": [["Tl", "2i", 0, 0.2552, 0], ["Ba", "1g", 0.5, 0, 0.5], ["Nb", "1h", 0.5, 0.5, 0.5], ["Cl", "2m", -0.0335, 0, 0.2537], ["Cl", "2n", 0.0891, 0.5, 0.3205], ["Cl", "4o", 0.4344, 0.3, 0.7109]], "relaxed_in": "r²SCAN+rVV10", "starting_structure": "a calculated one from the Alexandria database"}, "values": {"sites": {"Tl": {"Vzz_1e21_V_per_m2": 13.1, "asymmetry": 0.37}, "Ba": {"Vzz_1e21_V_per_m2": 8.87, "asymmetry": 0.41, "isotope": "137Ba", "quadrupole_coupling_size_MHz": 50.6, "highest_NQR_line_MHz": 26.0}, "Nb": {"Vzz_1e21_V_per_m2": 4.69, "asymmetry": 0.1, "isotope": "93Nb", "quadrupole_coupling_size_MHz": 36.3, "highest_NQR_line_MHz": 6.04}, "Cl1": {"Vzz_1e21_V_per_m2": -0.99, "asymmetry": 0.87, "Vzz_axis": "at 58° to its shortest bond (to Tl)", "isotope": "35Cl", "quadrupole_coupling_size_MHz": 1.96, "highest_NQR_line_MHz": 1.09}, "Cl2": {"Vzz_1e21_V_per_m2": 4.83, "asymmetry": 0.3, "Vzz_axis": "at 12° to its shortest bond (to Nb)", "isotope": "35Cl", "quadrupole_coupling_size_MHz": 9.54, "highest_NQR_line_MHz": 4.84}, "Cl3": {"Vzz_1e21_V_per_m2": 8.11, "asymmetry": 0.17, "Vzz_axis": "towards a neighbouring Nb", "isotope": "35Cl", "quadrupole_coupling_size_MHz": 16.0, "highest_NQR_line_MHz": 8.05}}}, "ground_state": {"method": "r²SCAN+rVV10", "program": "dft", "energy_above_hull_meV_per_atom": 101, "magnetic_order": "antiferromagnetic"}, "notes_on_the_results": {"notes": ["By Löwdin's projections, Cl1's p orbital along the axis of Vzz holds 1.84 electrons, and the two across it 1.83 each on average; Cl2's p orbital along the axis of Vzz holds 1.71 electrons, and the two across it 1.80 each on average; Cl3's p orbital along the axis of Vzz holds 1.72 electrons, and the two across it 1.85 each on average. These counts move charge from anions to cations, so they compare only between sites with like neighbours, and to about 0.03 electron. In our tests an imbalance of under 0.2 electron followed the gradient poorly.", "Where the asymmetry is near 1, Vzz's sign and axis say little.", "The remaining notes are on the crystal's structure and ground state.", "The crystal's relaxation moved far from the starting structure."]}, "run_times": {"this_property": ["r²SCAN+rVV10 single point with electric field gradients (24 atoms, 60 k-points, spin-polarised): 24 s on 16 vCPUs (AMD EPYC).", "r²SCAN+rVV10 single point (24 atoms, 60 k-points, spin-polarised): 34 s on 16 vCPUs (AMD EPYC).", "Together these used 15 vCPU-minutes."]}}